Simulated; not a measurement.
{"formula": "LiFe2Br8", "space_group": "P-1", "property": "effective masses", "method": {"name": "r²SCAN+U+rVV10 without spin–orbit coupling or phonons, as the bare bands' conductivity masses, averaged over each edge's carriers at 300 K", "program": "The DFT code and BoltzTraP2 26.3.1"}, "notes": ["A carrier's mass is the harmonic mean over directions.", "The distance to the next band is the least at one k-point, among the states within 0.1 eV of the edge.", "The moments are held in their order, which a real crystal may have lost at 300 K. Another order, even of nearly the same energy, can halve or double a heavy mass.", "Values are capped at 50 mₑ. A heavier mass is only rough, and the interpolation's noise can make it far too light.", "These masses can depend strongly on the U, and with the same U two codes differed by a quarter in one of our tests. Real carriers in such a crystal may hop as small polarons, which are left out.", "The remaining notes are on the crystal's structure and ground state.", "In our tests on five chlorides and bromides, the gap in r²SCAN with a U was up to 1.5 eV too narrow.", "r²SCAN+U+rVV10 can choose the wrong magnetic order, or give one to a crystal that really has none."], "caution": "Some of these results are doubtful; see the notes after them.", "values": {"electron_mass_mₑ": 45, "electron_masses_by_direction_mₑ": {"at 3° from [110]": 18, "at 19° from the normal to the ab plane": "over 50", "at 19° from [1−1−1]": "over 50"}, "electron_density_of_states_mass_mₑ": 13, "effective_density_of_conduction_states_at_300_K_per_cm3": 1.1e+21, "distance_to_the_next_conduction_band_of_its_spin_eV": 1.34, "hole_mass_mₑ": 5.2, "hole_masses_by_direction_mₑ": {"at 15° from [110]": 2.5, "at 20° from [01−1]": 10, "at 15° from [1−1−1]": 13}, "hole_density_of_states_mass_mₑ": 7.8, "effective_density_of_valence_states_at_300_K_per_cm3": 5.5e+20, "distance_to_the_next_valence_band_of_its_spin_eV": 0.0}, "structure": {"cell": {"a": 6.329, "b": 6.693, "c": 7.933, "alpha": 91.32, "beta": 95.95, "gamma": 96.78}, "sites": [["Li", "1a", 0, 0, 0], ["Fe", "2i", 0.3441, 0.8202, 0.7476], ["Br", "2i", 0.1933, 0.634, 0.4942], ["Br", "2i", 0.2295, 0.6703, 0.989], ["Br", "2i", 0.2389, 0.1437, 0.7557], ["Br", "2i", 0.2891, 0.1663, 0.2697]], "relaxed_in": "r²SCAN+U+rVV10 (U = 2.5 eV on Fe)", "starting_structure": "a calculated one from the Alexandria database"}, "ground_state": {"method": "r²SCAN+U+rVV10", "program": "dft", "energy_above_hull_meV_per_atom": 93, "magnetic_order": "antiferromagnetic"}, "notes_on_the_results": {"notes": ["Electrons: 18.1 mₑ at 3° from [110], 150 at 19° from the normal to the ab plane and 220 at 19° from [1−1−1], with a harmonic mean of 45.2. Their density-of-states mass, with all bands and valleys, is 12.5 mₑ. At the edge's own wavevector, the next band of its spin lies 1.44 eV higher. Among the states within 0.1 eV of the edge, that vertical distance falls to about 1.34 eV.", "The gap of these bands, 0.64 eV, is well under HSE06's, 1.34, but HSE06 can overstate the gaps of such compounds, so either may be the nearer.", "The magnetic cell is twice as large as the crystal's primitive cell. That folds the bands, so the next band can be the same one, brought from another wavevector.", "The remaining notes are on the crystal's structure and ground state.", "The crystal's relaxation began in space group C2/m with 11 atoms in the primitive cell, and didn't keep that symmetry."], "on_the_method": {"known_error": "We have no test on magnets or on bands as narrow as its electrons' and holes', whose masses depend strongly on the functional and the U, and whose real carriers often hop as small polarons."}}, "run_times": {"this_property": ["r²SCAN+U+rVV10 single point with band energies, 5 runs (22 atoms, 60 k-points, spin-polarised): from 62 s (bands at 50 k-points) to 4.5 min (bands at 298 k-points) on 16 vCPUs (Intel Xeon), summing to 13 min.", "r²SCAN+U+rVV10 single point with band energies (22 atoms, 60 k-points, bands at 1 k-point, spin-polarised): 2.5 min on 4 vCPUs (Intel Xeon).", "BoltzTraP2, band interpolation and Boltzmann transport (22 atoms, 22 bands, 520 irreducible k-points): 17 s on 4 vCPUs (Intel Xeon).", "Together these used 3.6 vCPU-hours."]}}